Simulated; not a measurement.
{"formula": "InGa2N3", "space_group": "Cmc2_1", "property": "point defect", "of": {"defect": "interstitial Ga"}, "method": {"name": "HSE06 supercell at one k-point, with the atoms held where r²SCAN left them after a search in PBEsol, and corrected for its size", "program": "VASP 6.6.1, with our DFT code for the band gap and the permittivities, and pydefect 0.10.1 for the correction", "known_error": "This sort of defect wasn't checked systematically, but donors' levels deeper than 0.1 eV were 0.3 eV from measured ones on average, and anion vacancies' 0.5 eV."}, "notes": ["Charges from +3 to +1 were calculated, in a supercell of 72 atoms whose images lie 9.9 Å apart. There, at one mean-value k-point, away from Γ, VASP relaxed eight defect structures with PBEsol, and then, with r²SCAN, the best at each charge that the defect held. A relaxation stops, often at its first step in the second functional, once it is predicted to gain under 4 meV more in the first or 8 meV in the second, and that gain is counted. One that runs out of steps may have up to 50 meV left. The size correction (after Kumagai and Oba) uses a static permittivity of 10.6 to 12.0 by axis.", "Only its likeliest places were calculated, so a lower one may have been missed. Only the nearest neighbours are listed, so longer bonds may be left out.", "A shallow level's depth isn't the hybrid's own, since the model takes its mass and permittivity from the study in r²SCAN.", "The remaining notes are on the crystal's structure and ground state.", "The gap in r²SCAN is typically 20 to 30% too narrow, by our tests."], "caution": "Some of these results are doubtful; see the notes after them.", "values": {"host_band_gap_eV": 2.16, "stable_charges": [3, 1, 0], "further_charges_may_be_stable": true, "transition_levels": [{"charges": "+3/+1", "above_valence_band_eV": 1.61, "below_conduction_band_eV": 0.55}, {"charges": "+1/0", "above_valence_band_eV": 2.15, "below_conduction_band_eV": 0.02, "kind": "shallow donor"}]}, "structure": {"cell": {"a": 9.919, "b": 5.72, "c": 5.335}, "sites": [["In", "4a", 0, 0.1751, 0], ["Ga", "8b", 0.1705, 0.3366, 0.4968], ["N", "4a", 0, 0.1926, 0.5935], ["N", "8b", 0.1804, 0.3467, 0.1304]], "relaxed_in": "r²SCAN", "starting_structure": "a calculated one from the Materials Project"}, "ground_state": {"method": "r²SCAN", "program": "our DFT code", "energy_above_hull_meV_per_atom": 12, "magnetic_order": "none"}, "notes_on_the_results": {"notes": ["VASP then ran HSE06 on four of the defect's structures and on the perfect cell, with the atoms held. Those are the states that were stable in r²SCAN or might become so, and the hybrid hasn't tested any other charge. The valence-band top is the perfect cell's highest level, moved by r²SCAN's step from its k-point to the true top, and the gap of 2.2 eV is HSE06's by our DFT code.", "As the Fermi level rises through the gap, the defect's charge goes from +3 to +1, then 0. (+3/+1) lies 1.61 eV above the valence-band top and 0.55 eV below the conduction-band bottom. It takes more than one electron at once, but there the charge +2 lies 0.08 eV higher, so near that a negative U isn't shown. (+1/0) is shallow: no supercell had that charge, and a hydrogen-like model with a calculated band mass of 0.15 free-electron masses binds it by roughly 0.016 eV. No negative state was found to be stable in the gap.", "Counting from the valence-band top, the study from r²SCAN's energies, in the same gap, has (+3/+2) at 1.51 eV; (+2/+1) at 1.67 eV; (+1/0) shallow, about 0.016 eV from the conduction-band bottom by a hydrogen-like model. That study's energy at a charge of +2 isn't plain r²SCAN's, whose self-interaction tends to spread a carrier. The trapped electron's energy is taken from its orbital, as calculated in the same structure without that carrier. Not all of that study's levels are settled.", "At a charge of +3, it has 4 N at 1.98 to 2.18 Å. At a charge of +1, it has 3 N at 1.94 to 2.21 Å, and one N atom has moved 0.7 Å away from it.", "With self-interaction taken out, the study in r²SCAN traps an electron 0.66 eV from the conduction-band bottom, at a charge of +2. Methods can differ by half an eV or more on such a carrier, even on one structure.", "No run was made at a charge of 0, so a deeper state there isn't ruled out. No run was made at a negative charge, since the search stops where PBEsol shows no level of the defect's own for more electrons, so such a state isn't ruled out."]}, "run_times": {"this_property": ["Our DFT code, r²SCAN single point (12 atoms, 72 k-points): 5 s on 4 vCPUs (Intel Xeon 6975P-C).", "Our DFT code, HSE06 single point (12 atoms, 90 k-points): 46 s on 16 vCPUs (AMD EPYC).", "Our DFT code, r²SCAN single point with band energies (12 atoms, 150 k-points, bands at 4 k-points): 10 s on 4 vCPUs (AMD EPYC 9R45).", "Our DFT code, r²SCAN DFPT Γ-point phonons, permittivity and Born charges with their ground state (12 atoms, 144 k-points, 576-point k-mesh for the density and further k-points of its own for the field's response): 6.2 min on 4 vCPUs (AMD EPYC).", "pydefect, finite-size charge corrections, 23 runs: 2 to 7 s each on 4 vCPUs (AMD EPYC), summing to 76 s.", "Its runs, timed or not, include those on the perfect crystal, and the semilocal search for the defect's structures."]}}